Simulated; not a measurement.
{"material": "A monolayer of TaOFCl (Cl and F on alternate bridges, with the metals paired across Cl), of NbOI₂'s type", "series": ["Monolayers of NbOI₂'s type, with X, Cl and F (Cl and F on alternate bridges, with the metals paired across Cl): the element X changes", "Monolayers of NbOI₂'s type, with Ta, Cl and X (Cl and X on alternate bridges, with the metals paired across Cl): the element X changes"], "method": "Plane-wave PAW DFT in VASP, with static nuclei and a dipole correction, for a free-standing layer. It's relaxed in r²SCAN+rVV10 at 700 eV and 8×6 k-points, and everything is relaxed again in each of r²SCAN, PBEsol and LDA. The polar form's lattice is relaxed. HSE06 gives single points on the r²SCAN+rVV10 structures, at 450 eV and 6×4 k-points. Levels are generalised Kohn–Sham ones, on the mesh and the lines of symmetry, or for HSE06 on its mesh and at the main method's edges and valleys. Spin–orbit coupling is left out unless it's named, and starts with spin were tried in r²SCAN+rVV10. The layer's type of structure is assumed, and it may never have been made in that form. The polar form is tested by shaking it and relaxing it again without symmetry, in one cell. A reversal is the same in every cell, on the polar form's lattice. Its path is a climbing-image elastic band without symmetry, by way of the lowest of several forms that lie midway between the polarities. Any other of those that lies under that band's top gets a band too, and the lowest top, to within 1%, is the barrier. It's tested for a lower way beside it, by its curvatures or, if it's a midway form, by a shake. HSE06's barrier is only the highest of its energies at the summits and wells of r²SCAN+rVV10's path, and not its own saddle's. Real layers switch by nuclei and moving walls, so the barrier gives no coercive field or Curie temperature. The FFT grids are set by hand, so that compared runs share them, and VASP warns wherever one is under its accurate size.", "definitions": "The layer has metal–oxygen chains along x, which halogens bridge along y, in a rectangular cell of 8 atoms. Its polar shift is the metals' along x, from midway between their oxygens. The pairing is the difference between the long and short metal–metal distances along y. The polarisation is the dipole per area, from Berry phases on the straight way from no shift, and the effective charge is a metal's share of that dipole over the shift.", "known_errors": ["Against measurements, r²SCAN+rVV10's mean absolute error, as a share of their mean, is 0.4% for lattice constants (16 values; 8% in changes between like cases, with 15 of 16 the right way; mark met); 21% for polar displacements in the types of NbOI₂ and CuInP₂S₆ (8 values, mostly too low; 33% in changes between like cases, with 5 of 5 the right way; mark missed); 5% for the metals' pairing in NbOI₂'s type (3 values, mostly too high; 16% in changes between like cases, with 3 of 3 the right way; mark met); and it's right on whether one cell is polar, antipolar or centred for 17 of 17 compounds (mark met). The marks are our own, and were set beforehand. Nearly all those measurements are of bulk crystals, and some at room temperature. They don't include the lattices of SnS, SnSe, GeS or GeSe, on which the methods differ far more.", "Polarisations and barriers weren't checked against measurements. In an early sample of these monolayers, r²SCAN+rVV10's barriers differ from the RPA's by 4.6% (4 cases, mostly above, and 8% at worst). A barrier depends steeply on the lattice. Repeats with other shakes and four times the search found no lower form, and moved the relaxed barriers by up to 0.2 meV a cell in SnS, GeSe and In₂Se₃, and 2.5 meV (0.9%) in CuInP₂S₆.", "In an early sample, Quantum ESPRESSO differs from VASP by 0.1% (2 cases, mostly below, and 0.8% at worst) in the polarisation, and 3.0% (2 cases, and 47% at worst) in the barrier. Each such percentage is the sum of the differences' sizes over the sum of the values'. A later case can differ by more than the sample's worst.", "Band edges and gaps weren't checked against measurements. These methods' gaps, HSE06's included, are usually under a free layer's quasiparticle gap."], "verdict": {"r²SCAN+rVV10": "It has no polar well of 0.1 meV a cell or more.", "r²SCAN": "It has no polar well of 0.1 meV a cell or more.", "PBEsol": "It has no polar well of 0.1 meV a cell or more.", "LDA": "It has no polar well of 0.1 meV a cell or more.", "methods_agree_on_whether_it_has_a_stable_polar_form": "yes"}, "form_relaxed_from_a_polar_start": {"r²SCAN+rVV10": {"lattice_A": [3.826, 6.184], "thickness_A": 3.91, "polar_shift_A": 0.0, "pairing_A": 0.442}, "r²SCAN": {"lattice_A": [3.832, 6.208], "thickness_A": 3.91, "polar_shift_A": 0.0, "pairing_A": 0.447}, "PBEsol": {"lattice_A": [3.835, 6.2], "thickness_A": 3.86, "polar_shift_A": 0.0, "pairing_A": 0.426}, "LDA": {"lattice_A": [3.814, 6.154], "thickness_A": 3.83, "polar_shift_A": 0.0, "pairing_A": 0.407}, "r²SCAN+rVV10_bonds_A": ["Ta: 2 O at 1.92, 2 F at 2.10, 2 Cl at 2.43"], "gap_eV": {"r²SCAN+rVV10": 1.03, "r²SCAN": 1.007, "PBEsol": 0.663, "PBEsol with spin–orbit coupling": 0.637, "LDA": 0.651, "HSE06": 1.791}, "valence_and_conduction_edges_against_the_vacuum_above_eV": {"r²SCAN+rVV10": [-5.55, -4.52], "r²SCAN": [-5.531, -4.524], "PBEsol": [-5.246, -4.583], "PBEsol with spin–orbit coupling": [-5.26, -4.624], "LDA": [-5.424, -4.773], "HSE06": [-6.044, -4.253]}, "their_places": {"r²SCAN+rVV10": ["X", "Y"], "PBEsol with spin–orbit coupling": ["X", "Y"], "HSE06": ["X", "Y"]}}, "other_forms'_energies_on_that_lattice_meV_per_cell": {"with no polar shift": {"r²SCAN+rVV10": 0.0, "r²SCAN": 0.0, "PBEsol": 0.0, "LDA": 0.0}, "with the cell's two metals shifted opposite ways": {"r²SCAN+rVV10": "relaxes to no shift", "r²SCAN": "relaxes to no shift", "PBEsol": "relaxes to no shift", "LDA": "relaxes to no shift"}}, "other_forms'_energies_on_their_own_lattices_meV_per_cell": {"with no polar shift": {"r²SCAN+rVV10": 0.0, "r²SCAN": 0.0, "PBEsol": 0.0, "LDA": 0.0}, "with the cell's two metals shifted opposite ways": {"r²SCAN+rVV10": "relaxes to no shift", "r²SCAN": "relaxes to no shift", "PBEsol": "relaxes to no shift", "LDA": "relaxes to no shift"}, "with the metals paired across the other halogen, from a polar start": {"r²SCAN+rVV10": 755.05, "r²SCAN": 760.52, "PBEsol": "relaxes back to the first pairing", "LDA": "relaxes back to the first pairing"}}, "other_forms_in_larger_cells": {"search": "The learned potential PET-MAD relaxed 96 shaken starts in cells of 1×1, 2×1 and 1×2, on the polar form's lattice. r²SCAN+rVV10 then roughly relaxed its lowest other forms, which can lead back to one that is listed above.", "r²SCAN+rVV10": [{"cell": "2×1", "energy_over_the_polar_form_meV_per_cell": 0.0, "space_group_within_0.1_A": "Pmmm", "size_of_its_step_V": 0.0, "thickness_A": 3.91}]}, "r²SCAN+rVV10_structure_relaxed_from_a_polar_start": {"cell_A": [[3.8265, 0.0, 0.0], [0.0, 6.1835, 0.0], [0.0, 0.0, 18.0]], "fractional_positions": {"Ta": "0.0129 0.7679 0.5000; 0.0129 0.2321 0.5000", "O": "0.5129 0.7487 0.5000; 0.5129 0.2513 0.5000", "Cl": "0.0129 0.0000 0.6086; 0.0129 0.0000 0.3914", "F": "0.0129 0.5000 0.5716; 0.0129 0.5000 0.4284"}}, "run_times": ["r²SCAN+rVV10 relaxation in VASP, 7 runs (8 atoms): 197 to 2,937 s each on 16 vCPUs (AMD EPYC, Intel Xeon).", "r²SCAN+rVV10 single point and bands in VASP (8 atoms): 263 s on 32 vCPUs (AMD EPYC).", "r²SCAN+rVV10 relaxation in VASP, 6 runs (8 to 16 atoms): 390 to 1,829 s each on 32 vCPUs (AMD EPYC, Intel Xeon).", "r²SCAN relaxation in VASP, 5 runs (8 atoms): 185 to 2,511 s each on 16 vCPUs (AMD EPYC).", "r²SCAN single point and bands in VASP (8 atoms): 673 s on 32 vCPUs (Intel Xeon).", "r²SCAN relaxation in VASP, 3 runs (8 atoms): 843 to 1,363 s each on 32 vCPUs (AMD EPYC).", "PBEsol relaxation in VASP, 5 runs (8 atoms): 166 to 1,846 s each on 8 vCPUs (AMD EPYC).", "PBEsol single point and bands in VASP (8 atoms): 272 s on 16 vCPUs (AMD EPYC).", "PBEsol single point and bands with spin–orbit coupling in VASP (8 atoms): 711 s on 32 vCPUs (AMD EPYC).", "PBEsol relaxation in VASP, 3 runs (8 atoms): 666 to 1,208 s each on 16 vCPUs (AMD EPYC, Intel Xeon).", "LDA relaxation in VASP, 5 runs (8 atoms): 136 to 1,805 s each on 8 vCPUs (AMD EPYC, Intel Xeon).", "LDA single point and bands in VASP (8 atoms): 267 s on 16 vCPUs (AMD EPYC).", "LDA relaxation in VASP, 3 runs (8 atoms): 828 to 1,706 s each on 16 vCPUs (AMD EPYC, Intel Xeon).", "HSE06 single point in VASP (8 atoms): 476 s on 32 vCPUs (AMD EPYC).", "r²SCAN+rVV10 single points with spin in VASP (8 atoms): 874 s on 16 vCPUs (AMD EPYC).", "a search for other forms with the learned potential PET-MAD (16 atoms): 135 s on 16 vCPUs (AMD EPYC).", "r²SCAN+rVV10 single points in VASP (16 atoms): 249 s on 32 vCPUs (AMD EPYC)."]}